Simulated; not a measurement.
{"formula": "C13H21BrMgO", "space_group": "P-1", "property": "spin–orbit splittings at the band edges", "method": {"name": "r²SCAN with spin–orbit coupling", "program": "dft", "known_error": "In our tests on 11 semiconductors with no atom heavier than tellurium, r²SCAN's split-off energies were typically 5% under the measured ones (in Carrier and Wei, arXiv:cond-mat/0403409), while its gaps are usually too narrow, and its spin splittings have had only one test against measurement (Sakano et al., arXiv:1205.3005)."}, "notes": ["The bands, and so the gap, were made self-consistent with spin–orbit coupling, with no atom moved.", "The crystal has an inversion, which with time reversal keeps every level twofold, so no band's spins are split.", "Coordinates of k are in the reciprocal axes of the conventional cell.", "The remaining notes are on the crystal's structure and ground state.", "In a crystal of molecules, the gap in r²SCAN+rVV10 was typically 35 to 45% narrower than by G₀W₀ in our tests."], "caution": "The crystal's structure or ground state is in some doubt; see the notes after the results.", "values": {"r²SCAN_gap_without_the_coupling_eV": 4.32, "r²SCAN_gap_with_the_coupling_eV": 4.32, "valence_top_at": "Γ", "conduction_bottom_at": "near k = (0.17, −0.33, 0.17)", "valence_spin_splitting_meV": 0, "valence_spin_splitting_coefficient_α_eV_Å": 0, "conduction_spin_splitting_meV": 0, "conduction_spin_splitting_coefficient_α_eV_Å": 0}, "structure": {"cell": {"a": 7.532, "b": 8.438, "c": 12.224, "alpha": 86.28, "beta": 81.87, "gamma": 63.23}, "sites": [["Mg", "2i", 0.0626, 0.4224, 0.3604], ["H", "2i", -0.0004, 0.5504, 0.0975], ["H", "2i", 0.0474, 0.701, 0.8408], ["H", "2i", 0.0642, 0.9765, 0.7573], ["H", "2i", 0.0709, 0.0959, 0.3164], ["H", "2i", 0.0984, 0.649, 0.1785], ["H", "2i", 0.1784, 0.863, 0.6314], ["H", "2i", 0.1779, 0.6206, 0.0349], ["H", "2i", 0.1975, 0.8791, 0.0934], ["H", "2i", 0.1024, 0.0749, 0.0128], ["H", "2i", 0.2975, 0.6683, 0.7996], ["H", "2i", 0.2649, 0.0864, 0.8301], ["H", "2i", 0.2962, 1.0327, 0.0933], ["H", "2i", 0.3786, 0.3767, 0.5832], ["H", "2i", 0.3653, 0.0069, 0.3859], ["H", "2i", 0.3263, 0.748, 0.3162], ["H", "2i", 0.4396, 0.5495, 0.6101], ["H", "2i", 0.3711, 0.0809, 0.6414], ["H", "2i", 0.4684, 0.2469, 0.772], ["H", "2i", 0.4469, 0.3598, 0.9628], ["H", "2i", 0.4856, 0.1276, 0.4224], ["H", "2i", 0.5497, 0.411, 0.789], ["C", "2i", 0.0775, 0.8695, 0.7063], ["C", "2i", 0.1555, 0.6976, 0.7703], ["C", "2i", 0.1369, 0.5586, 0.109], ["C", "2i", 0.2382, 0.9706, 0.0412], ["C", "2i", 0.308, 0.2995, 0.2357], ["C", "2i", 0.3043, 0.3784, 0.1301], ["C", "2i", 0.389, 0.4534, 0.6486], ["C", "2i", 0.3862, 0.9551, 0.8416], ["C", "2i", 0.3917, 0.8758, 0.9455], ["C", "2i", 0.4528, 0.2933, 0.0423], ["C", "2i", 0.4692, 0.1308, 0.2475], ["C", "2i", 0.489, 0.0406, 0.3586], ["C", "2i", 0.5271, 0.334, 0.7289], ["O", "2i", 0.1856, 0.5497, 0.702], ["Br", "2i", 0.0053, 0.2868, 0.5511]], "relaxed_in": "r²SCAN+rVV10", "starting_structure": "a measured one from the Crystallography Open Database"}, "ground_state": {"method": "r²SCAN+rVV10", "program": "dft", "energy_above_hull_meV_per_atom": 152, "magnetic_order": "none"}, "notes_on_the_results": {"notes": ["Without the coupling, neither edge is a threefold level that lies clear of the other bands, so no split-off energy is given.", "The remaining notes are on the crystal's structure and ground state.", "The crystal's relaxation moved far from the starting structure.", "Its volume ends 9% smaller than in the measured structure from which it began. The calculation leaves out thermal and zero-point expansion."]}, "run_times": {"this_property": ["r²SCAN single point, 2 runs (74 atoms): 10 s (18 k-points) and 15 s (75 k-points) on 16 vCPUs.", "r²SCAN single point with band energies, 2 runs (74 atoms, 18 k-points): 22 s (bands at 37 k-points) and 54 s (bands at 95 k-points) on 16 vCPUs (Intel Xeon).", "r²SCAN+SOC single point with band energies (74 atoms, 18 k-points, with a search for the band edges over many further k-points): 46 s on 16 vCPUs (Intel Xeon).", "Together these used 39 vCPU-minutes."]}}